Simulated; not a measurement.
{"formula": "Rb3Sr3IrO8", "space_group": "R-3m", "property": "plasma frequency and Fermi velocity", "method": {"name": "r²SCAN", "program": "The DFT code and BoltzTraP2 26.3.1", "known_error": "In our tests on 28 metals, its plasma frequencies missed the measured ones by 13% in the median and were mostly too high, most of all in the magnets Fe and FeSn, at 1.7 and 2.6 times the measured."}, "notes": ["BoltzTraP2 interpolated the bands from 1652 irreducible k-points. The sums over the Fermi surface are at 300 K, without spin–orbit coupling. The plasma frequency is Drude's, unscreened. All electrons are taken to have one mean free path λ, which isn't calculated. Correlations that make electrons heavier are left out.", "These are the figures of the magnetic order that is given, and can change much with that order.", "The remaining notes are on the crystal's structure and ground state.", "Without a U, r²SCAN can turn an insulating oxide or halide with moments into a metal.", "The magnetic orders were compared without spin–orbit coupling, which is strong on Ir, and can change which is lowest.", "r²SCAN can give a metal moments that are too large, or that the real one lacks, and can choose the wrong order."], "caution": "The crystal's structure or ground state is in some doubt; see the notes after the results.", "values": {"plasma_frequency_eV": 0.95, "rms_fermi_velocity_1e5_m_per_s": 1.1, "resistivity_times_mean_free_path_1e-16_ohm_m2": 62.8, "lowest_plasma_frequency_eV": 0.75, "highest_plasma_frequency_eV": 1.04, "resistivity_times_mean_free_path_along_best_axis_1e-16_ohm_m2": 55.0, "resistivity_times_mean_free_path_along_worst_axis_1e-16_ohm_m2": 87.4, "spin_polarisation_of_current_percent": 100}, "structure": {"cell": {"a": 7.169, "c": 19.523}, "sites": [["Rb", "9d", 0.5, 0, 0.5], ["Sr", "9e", 0.5, 0, 0], ["Ir", "3a", 0, 0, 0], ["O", "6c", 0, 0, 0.2697], ["O", "18h", 0.1292, 0.8708, 0.0554]], "relaxed_in": "r²SCAN", "starting_structure": "a calculated one from the Alexandria database"}, "ground_state": {"method": "r²SCAN", "program": "dft", "energy_above_hull_meV_per_atom": 75, "magnetic_order": "ferromagnetic"}, "notes_on_the_results": {"notes": ["The plasma frequency is 1.04 eV in the ab plane and 0.75 along c, with a root mean square of 0.95.", "The resistivity times λ is 55.0 × 10⁻¹⁶ Ω m² in the ab plane and 87.4 along c, with a harmonic mean of 62.8.", "The mean plasma frequency is 0.95 eV for the majority spin and 0.01 eV for the minority spin, which add in squares. In these sums the two spins have 0.55 and 0.00 states per eV and atom. With one relaxation time, the current's spin polarisation is 100%, in favour of the majority spin.", "The remaining notes are on the crystal's structure and ground state.", "The Ir ions lie on a symmetry axis and, by a rough count from the net moment, may have their d level partly filled. Uniform strains that split it led to no clearly lower state, but no run started from a Jahn–Teller distortion that alternates from ion to ion. So r²SCAN could have missed a gap that needs such a distortion, or an order of the orbitals or charges.", "The ground state's Fermi level lies about 0.2 eV below a gap of about 0.5 eV, with 1 hole between them for every 15 atoms.", "Spin–orbit coupling takes the ground state's density of states at the Fermi level from 0.52 to 0.41 per eV per atom."]}, "run_times": {"this_property": ["r²SCAN single point with band energies, 10 runs (15 atoms, 8×8×8 k-mesh, spin-polarised): from 14 s (bands at 40 k-points) to 95 s (bands at 826 k-points) on 16 vCPUs, summing to 8.9 min.", "BoltzTraP2, band interpolation and Boltzmann transport, 5 runs (15 atoms, 9 bands): from 4 s (40 irreducible k-points) to 18 s (1,652 irreducible k-points) on 4 vCPUs (Intel Xeon), summing to 35 s.", "Together these used 2.4 vCPU-hours."]}}